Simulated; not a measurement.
{"formula": "SrZn2As2", "space_group": "P-3m1", "property": "point defect", "of": {"defect": "Zn on As's site"}, "method": {"name": "HSE06 supercell at one k-point, with the atoms held where r²SCAN left them after a search in PBEsol, and corrected for its size", "program": "VASP 6.6.1, with our DFT code for the band gap and the permittivities, our DFT code for the step to the valence-band top, and pydefect 0.10.1 for the correction", "known_error": "This sort of defect wasn't checked systematically, but donors' levels deeper than 0.1 eV were 0.3 eV from measured ones on average, and anion vacancies' 0.5 eV. Any check of this hybrid's levels against measurement, here or in the notes, used r²SCAN's step from the supercell's highest filled level to the valence-band top. None was repeated with the hybrid's own step, which is used here. That step is calculated in our DFT code, and is taken to be the same in VASP."}, "notes": ["Charges from +3 to −3 were calculated, in a supercell of 50 atoms whose images lie 10.3 Å apart. There, at one mean-value k-point, away from Γ, VASP relaxed 24 defect structures with PBEsol, and then, with r²SCAN, the best at each charge that the defect held. A relaxation stops, often at its first step in the second functional, once it is predicted to gain under 4 meV more in the first or 8 meV in the second, and that gain is counted. One that runs out of steps may have up to 50 meV left. The size correction (after Kumagai and Oba) uses a static permittivity of 17 to 20 by axis.", "Only the nearest neighbours are listed, so longer bonds may be left out."], "caution": "Some of these results are doubtful; see the notes after them.", "structure": {"cell": {"a": 4.214, "c": 7.271}, "sites": [["Sr", "1a", 0, 0, 0], ["Zn", "2d", "1/3", "2/3", 0.3713], ["As", "2d", "1/3", "2/3", 0.7278]], "relaxed_in": "r²SCAN", "starting_structure": "a calculated one from the Materials Project"}, "values": {"host_band_gap_eV": 1.14, "stable_charges": [2, 1, 0, -1, -2], "transition_levels": [{"charges": "+2/+1", "above_valence_band_eV": 0.06, "below_conduction_band_eV": 1.08}, {"charges": "+1/0", "above_valence_band_eV": 0.43, "below_conduction_band_eV": 0.71}, {"charges": "0/-1", "above_valence_band_eV": 0.62, "below_conduction_band_eV": 0.53}, {"charges": "-1/-2", "above_valence_band_eV": 1.01, "below_conduction_band_eV": 0.14}]}, "ground_state": {"method": "r²SCAN", "program": "our DFT code", "energy_above_hull_meV_per_atom": 0, "magnetic_order": "none"}, "notes_on_the_results": {"notes": ["VASP then ran HSE06 on seven of the defect's structures and on the perfect cell, with the atoms held. Those are the states that were stable in r²SCAN or might become so, and the hybrid hasn't tested any other charge. The valence-band top is the perfect cell's highest level, moved by HSE06's own step from its k-point to the true top, and the gap of 1.1 eV is HSE06's by our DFT code. The step from the perfect cell's highest filled level to the valence-band top is 0.48 eV, by two HSE06 runs in our DFT code on r²SCAN's structures: the perfect supercell at its one k-point, and the crystal's own cell on a k-mesh. Having only one k-point shifts that level, usually downwards through the exact exchange, and counting the step from it cancels that error.", "As the Fermi level rises through the gap, the defect's charge goes from +2 to +1, then 0, then −1, then −2. (+2/+1) lies 0.06 eV above the valence-band top and 1.08 eV below the conduction-band bottom. (+1/0) lies 0.43 eV above the valence-band top and 0.71 eV below the conduction-band bottom. (0/−1) lies 0.62 eV above the valence-band top and 0.53 eV below the conduction-band bottom. (−1/−2) lies 1.01 eV above the valence-band top and 0.14 eV below the conduction-band bottom.", "Counting from the valence-band top, the study from r²SCAN's energies, in the same gap, has (+2/+1) at 0.03 eV; (+1/0) at 0.39 eV; (0/−1) at 0.60 eV; (−1/−2) at 0.97 eV.", "At a charge of −2, with one unpaired electron and 41% of the atoms' spin on two Zn, it has 4 Zn at 2.40 to 2.51 Å and 3 Sr at 3.03 to 3.13 Å, where As had 4 Zn at 2.54 to 2.59 Å and 3 Sr at 3.14 Å. At a charge of −1, it has 4 Zn at 2.43 to 2.52 Å and 3 Sr at 3.16 to 3.24 Å, where As had 4 Zn at 2.54 to 2.59 Å and 3 Sr at 3.14 Å. At a charge of 0, with one unpaired electron and 54% of the atoms' spin on three Zn and one As, it has 4 Zn at 2.47 to 2.54 Å and 3 Sr at 3.22 to 3.35 Å, where As had 4 Zn at 2.54 to 2.59 Å and 3 Sr at 3.14 Å. At a charge of +1, it has 4 Zn at 2.46 to 2.74 Å and 3 Sr at 3.28 to 3.44 Å, where As had 4 Zn at 2.54 to 2.59 Å and 3 Sr at 3.14 Å, and lies 0.3 Å off the site. At a charge of +2, with one unpaired electron and 57% of the atoms' spin on three Zn and one As, it has 4 Zn at 2.58 to 2.79 Å and 3 Sr at 3.35 to 3.47 Å, where As had 4 Zn at 2.54 to 2.59 Å and 3 Sr at 3.14 Å, and lies 0.3 Å off the site.", "That near the valence-band top, and at so high a charge, (+2/+1) may not lie in the gap at all, given the error of the correction for the cell's size. That near the conduction-band bottom, and at so high a charge, (−1/−2) may not lie in the gap at all, given the error of the correction for the cell's size.", "In r²SCAN another spin lay about as low at a charge of +1, 0 and −1. The hybrid wasn't run with that spin, so such a charge may be more stable than it seems here.", "The charge 0 is stable by only 0.10 eV, which is within this method's error, so it may not be stable at all.", "The remaining notes are on the crystal's structure and ground state.", "Learned potentials relaxed some other structures of this formula and put them higher, and DFT didn't calculate them, so one may still be lower.", "At its size, the gap in r²SCAN is typically 20 to 40% too narrow, by our tests, and can be under half the real one."]}, "run_times": {"this_property": ["Our DFT code, r²SCAN single point (5 atoms, 144 k-points): 5 s on 4 vCPUs (Intel Xeon 6975P-C).", "Our DFT code, HSE06 single point with band energies (5 atoms, 196 k-points, bands at 2 k-points): 94 s on 16 vCPUs (AMD EPYC 7R43).", "Our DFT code, r²SCAN single point with band energies (5 atoms, 196 k-points, bands at 4 k-points): 3 s on 4 vCPUs (Intel Xeon 6975P-C).", "Our DFT code, r²SCAN DFPT Γ-point phonons, permittivity and Born charges with their ground state (5 atoms, 375 k-points, further k-points of its own for the field's response): 43 s on 16 vCPUs (AMD EPYC).", "pydefect, finite-size charge corrections, 34 runs: 1 to 4 s each on 4 vCPUs, summing to 76 s.", "Our DFT code, HSE06 single point of the perfect supercell for the step to the valence-band top (50 atoms, 1 k-point): 20 s on 16 vCPUs (Intel Xeon).", "Our DFT code, HSE06 single point with band edges for the step to the valence-band top (5 atoms, 196 k-points): 10 s on 16 vCPUs (Intel Xeon).", "Its runs, timed or not, include those on the perfect crystal, and the semilocal search for the defect's structures."]}}